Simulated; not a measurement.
{"formula": "C14H16MgN2O12", "space_group": "P-1", "property": "orbital make-up of the electronic states", "method": {"name": "r²SCAN+rVV10, with Löwdin's projections of the states", "program": "our DFT code", "known_error": "In our tests on 61 crystals, our DFT code and VASP agreed within 0.05 eV on a centre and 1 point on a share nine times in ten, but another choice of orbitals often changes a share by 10 to 60% of itself, and typically moves a centre by 0.1 eV, or by 0.3 for an early metal's d and 0.7 for a metal's p."}, "notes": ["Our DFT code projects the states on free atoms' orbitals, made orthogonal by Löwdin's method, and our own script averages over energy, so counts and shares are approximate.", "A shell's centre is the mean energy of the middle 80% of its filled states, over all its element's atoms, and its marks are the means around their 10% and 90% points. Its count includes its share of the bonds, so a formally empty shell has one too.", "What a shell has below the lowest energy that is counted, as in the 2s bands of N, O and F, is left out, so its count can be short.", "Energies are from the valence-band top, and states are counted down to −12 eV. A shell may have gaps between its marks, so its centre is a mean and needn't be a level. Weight in a distant band can pull a mark far out, and the centre too.", "The shares of the highest filled and the lowest empty state are means over any states that are degenerate with them. Those within 0.3 eV can differ, since a flatter band nearby can outweigh that state.", "The rest of the states lies in shells that aren't named, such as most elements' outer s, or in no orbital, as between the atoms. Most metals' empty p shells aren't projected on, so their neighbours' counts and shares take in part of that weight.", "The remaining notes are on the crystal's structure and ground state.", "In a crystal of molecules, the gap in r²SCAN+rVV10 was typically 35 to 45% narrower than by G₀W₀ in our tests."], "values": {"filled_shells": {"N 2p": {"electrons_per_atom": 1.9, "centre_eV": -7.76, "lower_mark_eV": -9.8, "upper_mark_eV": -6.1}, "H 1s": {"electrons_per_atom": 0.5, "centre_eV": -5.76, "lower_mark_eV": -9.0, "upper_mark_eV": -2.8}, "C 2p": {"electrons_per_atom": 2.7, "centre_eV": -4.33, "lower_mark_eV": -9.3, "upper_mark_eV": -0.5}, "O 2p": {"electrons_per_atom": 4.7, "centre_eV": -3.37, "lower_mark_eV": -7.6, "upper_mark_eV": -0.7}}, "shares_within_0.3_eV_of_the_valence_band_top_percent": {"C 2p": 55, "O 2p": 43, "the rest": 1}, "shares_within_0.3_eV_of_the_conduction_band_bottom_percent": {"O 2p": 49, "N 2p": 34, "C 2p": 13, "H 1s": 1, "the rest": 3}, "shares_of_the_highest_filled_state_percent": {"C 2p": 75, "O 2p": 24, "the rest": 1}, "shares_of_the_lowest_empty_state_percent": {"O 2p": 49, "N 2p": 34, "C 2p": 12, "H 1s": 2, "the rest": 3}}, "structure": {"cell": {"a": 5.193, "b": 7.516, "c": 11.33, "alpha": 82.26, "beta": 80.34, "gamma": 73.37}, "sites": [["N", "2i", 0.0543, 0.9678, 0.6422], ["H", "2i", 0.2187, 0.6212, 0.0684], ["H", "2i", 0.1871, 0.512, 0.4364], ["H", "2i", 0.2236, 0.3935, 0.8602], ["H", "2i", 0.284, 0.0763, 0.7853], ["H", "2i", 0.346, 0.7213, 0.271], ["H", "2i", 0.4362, 0.7052, 0.9862], ["H", "2i", 0.4946, 0.0092, 0.8772], ["H", "2i", 0.4687, 0.185, 0.4733], ["Mg", "1a", 0, 0, 0], ["C", "2i", 0.1195, 0.2633, 0.1457], ["C", "2i", 0.1271, 0.6654, 0.7666], ["C", "2i", 0.2231, 0.7802, 0.6725], ["C", "2i", 0.2871, 0.4839, 0.7852], ["C", "2i", 0.3776, 0.4613, 0.3797], ["C", "2i", 0.4681, 0.7217, 0.5998], ["C", "2i", 0.4682, 0.5797, 0.2876], ["O", "2i", 0.1555, 0.0993, 0.6359], ["O", "2i", 0.1744, 0.0925, 0.1256], ["O", "2i", 0.1744, 0.0154, 0.3789], ["O", "2i", 0.2533, 0.3732, 0.0961], ["O", "2i", 0.2523, 0.7391, 0.0319], ["O", "2i", 0.2991, 0.061, 0.8704]], "relaxed_in": "r²SCAN+rVV10", "starting_structure": "a measured one from the Crystallography Open Database"}, "ground_state": {"method": "r²SCAN+rVV10", "program": "our DFT code", "energy_above_hull_meV_per_atom": 304, "magnetic_order": "none"}, "notes_on_the_results": {"notes": ["The remaining notes are on the crystal's structure and ground state.", "Its volume ends 5% smaller than in the measured structure from which it began. The calculation leaves out thermal and zero-point expansion."]}, "run_times": {"this_property": ["Our DFT code, r²SCAN+rVV10 single point with density of states (45 atoms, 60 k-points, 440-point k-mesh for the density of states): 1.9 min on 16 vCPUs (AMD EPYC)."]}}